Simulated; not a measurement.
{"formula": "YScO3", "space_group": "R-3", "property": "infrared spectrum", "method": {"name": "r²SCAN, from the harmonic vibrations at Γ and the Born charges", "program": "dft", "known_error": "In our tests of r²SCAN on 200 measured infrared and Raman lines of 41 crystals, half of the frequencies were within 1.6% and nine in ten within 7%, soft ones worst, but no intensity was compared with a measurement."}, "notes": ["By symmetry, the optical modes are 5Ag + 5Eg, seen in Raman spectra alone; and 4Au + 4Eu, seen in infrared spectra alone.", "Only a few kinds of bond are examined in naming a mode's motion, so it may also stretch others.", "The lines are at their harmonic, transverse frequencies. Stability away from Γ wasn't calculated. Intensities are areas, averaged over directions and for a mole of the formula as it's written. A relative one has the largest as 100, and is null where symmetry forbids the line. Brackets give the direction of the field that is absorbed. Only the main shares of the kinetic energy are given.", "The remaining notes are on the crystal's structure and ground state.", "The gap in r²SCAN is typically 20 to 30% too narrow, by our tests."], "caution": "The crystal's structure or ground state is in some doubt; see the notes after the results.", "structure": {"cell": {"a": 5.542, "c": 14.709}, "sites": [["Y", "6c", 0, 0, 0.1376], ["Sc", "6c", 0, 0, 0.3521], ["O", "18f", 0.0211, 0.3056, 0.253]], "relaxed_in": "r²SCAN", "starting_structure": "a calculated one from the Open Quantum Materials Database"}, "values": {"infrared_active_lines": 8, "strongest_line_cm-1": 304, "its_intensity_km_per_mol": 1897, "total_intensity_km_per_mol": 5156, "highest_polar_longitudinal_frequency_cm-1": 676, "lines": [{"frequency_cm-1": 168, "symmetry": "Ag", "relative_intensity": null, "raman_active": true, "kinetic_energy": "Y 86%"}, {"frequency_cm-1": 219, "symmetry": "Eu (⊥ c)", "relative_intensity": 8, "raman_active": false, "kinetic_energy": "Y 46%, Sc 38%, O 16%"}, {"frequency_cm-1": 220, "symmetry": "Eg", "relative_intensity": null, "raman_active": true, "kinetic_energy": "Y 85%"}, {"frequency_cm-1": 247, "symmetry": "Au (∥ c)", "relative_intensity": 37, "raman_active": false, "kinetic_energy": "O 60%, Y 38%", "motion": "stretches Y–O"}, {"frequency_cm-1": 253, "symmetry": "Ag", "relative_intensity": null, "raman_active": true, "kinetic_energy": "Sc 87%"}, {"frequency_cm-1": 280, "symmetry": "Eg", "relative_intensity": null, "raman_active": true, "kinetic_energy": "O 91%"}, {"frequency_cm-1": 304, "symmetry": "Eu (⊥ c)", "relative_intensity": 100, "raman_active": false, "kinetic_energy": "O 70%, Sc 29%", "motion": "stretches Sc–O"}, {"frequency_cm-1": 318, "symmetry": "Eg", "relative_intensity": null, "raman_active": true, "kinetic_energy": "Sc 74%, O 24%"}, {"frequency_cm-1": 341, "symmetry": "Ag", "relative_intensity": null, "raman_active": true, "kinetic_energy": "O 99%"}, {"frequency_cm-1": 365, "symmetry": "Au (∥ c)", "relative_intensity": 16, "raman_active": false, "kinetic_energy": "Sc 70%, O 19%", "motion": "stretches Sc–O"}, {"frequency_cm-1": 385, "symmetry": "Eu (⊥ c)", "relative_intensity": 74, "raman_active": false, "kinetic_energy": "O 91%", "motion": "stretches Sc–O and Y–O"}, {"frequency_cm-1": 407, "symmetry": "Eg", "relative_intensity": null, "raman_active": true, "kinetic_energy": "O 76%, Sc 19%", "motion": "stretches Sc–O and Y–O"}, {"frequency_cm-1": 429, "symmetry": "Au (∥ c)", "relative_intensity": 27, "raman_active": false, "kinetic_energy": "O 95%", "motion": "stretches Y–O and Sc–O"}, {"frequency_cm-1": 448, "symmetry": "Ag", "relative_intensity": null, "raman_active": true, "kinetic_energy": "O 100%", "motion": "stretches Sc–O and Y–O"}, {"frequency_cm-1": 465, "symmetry": "Eu (⊥ c)", "relative_intensity": 9, "raman_active": false, "kinetic_energy": "O 97%", "motion": "stretches Y–O and Sc–O"}, {"frequency_cm-1": 505, "symmetry": "Eg", "relative_intensity": null, "raman_active": true, "kinetic_energy": "O 99%", "motion": "stretches Y–O and Sc–O"}, {"frequency_cm-1": 573, "symmetry": "Au (∥ c)", "relative_intensity": 0, "raman_active": false, "kinetic_energy": "O 100%", "motion": "stretches Sc–O and Y–O"}, {"frequency_cm-1": 620, "symmetry": "Ag", "relative_intensity": null, "raman_active": true, "kinetic_energy": "O 100%", "motion": "stretches Y–O and Sc–O"}]}, "ground_state": {"method": "r²SCAN", "program": "dft", "energy_above_hull_meV_per_atom": 61, "magnetic_order": "none"}, "notes_on_the_results": {"notes": ["The Born charges, as means over directions and each element's atoms, are 3.89 for Y, 3.75 for Sc and −2.55 for O. A line's dipole needn't follow from the mean Born charges, since their principal values run from −3.11 to −1.78 for O.", "The remaining notes are on the crystal's structure and ground state.", "Another structure of this formula, one from the Materials Project in space group Pnma, lies 46 meV per atom below the crystal."]}, "run_times": {"this_property": ["r²SCAN DFPT Γ-point phonons, permittivity and Born charges with their ground state (10 atoms, 4×4×4 k-mesh, further k-points of its own for the field's response): 12 s on 16 vCPUs (AMD EPYC)."]}}